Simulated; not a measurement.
{"formula": "KCu2H3Se2O10", "space_group": "C2/m", "property": "orbital make-up of the electronic states", "method": {"name": "r²SCAN+U (U = 3 eV on Cu), with Löwdin's projections of the states", "program": "our DFT code", "known_error": "In our tests on eleven compounds of Cr to Ni, VASP's U, which acts on other orbitals than our DFT code's, gave the d states 1 to 9 points more of the valence edge, in one made the lowest empty state another band's, and moved the d states' centre up by up to 0.4 eV and the anion's p down by up to 0.6 in the five where those were compared, while another choice of orbitals often changes a share by 10 to 60% of itself."}, "notes": ["Our DFT code projects the states on free atoms' orbitals, made orthogonal by Löwdin's method, and our own script averages over energy, so counts and shares are approximate.", "A shell's centre is the mean energy of the middle 80% of its filled states, over all its element's atoms, and its marks are the means around their 10% and 90% points. Its count includes its share of the bonds, so a formally empty shell has one too.", "What a shell has below the lowest energy that is counted, as in the 2s bands of N, O and F, is left out, so its count can be short.", "Energies are from the valence-band top, and states are counted down to −12 eV, or −17 for K 3p. A shell may have gaps between its marks, so its centre is a mean and needn't be a level. Weight in a distant band can pull a mark far out, and the centre too.", "The U lowers the filled states of the shell that it acts on and raises the empty ones, so these figures depend on its size.", "The shares of the highest filled and the lowest empty state are means over any states that are degenerate with them. Those within 0.3 eV can differ, since a flatter band nearby can outweigh that state.", "The rest of the states lies in shells that aren't named, such as most elements' outer s, or in no orbital, as between the atoms. Most metals' empty p shells aren't projected on, so their neighbours' counts and shares take in part of that weight.", "These states are calculated without spin–orbit coupling, which would split Se 4p.", "The remaining notes are on the crystal's structure and ground state.", "In our tests on ten oxides and oxychlorides of divalent Cu, the gap in r²SCAN with a U missed measured ones by 0.4 eV on average, and was from 1.0 too narrow to 0.4 too wide.", "r²SCAN+U can choose the wrong magnetic order, or give one to a crystal that really has none."], "caution": "The crystal's structure or ground state is in some doubt; see the notes after the results.", "structure": {"cell": {"a": 9.112, "b": 6.43, "c": 7.88, "beta": 117.43}, "sites": [["K", "2a", 0, 0, 0], ["Cu", "4f", 0.25, 0.25, 0.5], ["H", "2c", 0, 0, 0.5], ["H", "4i", 0.1958, 0, 0.7069], ["Se", "4i", 0.4227, 0, 0.2121], ["O", "4i", 0.1506, 0, 0.5679], ["O", "4i", 0.3025, 0, 0.9837], ["O", "4i", 0.3126, 0, 0.3296], ["O", "8j", 0.0403, 0.2879, 0.2708]], "relaxed_in": "r²SCAN+U (U = 3 eV on Cu)", "starting_structure": "a calculated one from the Materials Cloud three-dimensional crystals database, as copied in the data set Massive Atomic Diversity"}, "values": {"filled_shells": {"K 3p": {"electrons_per_atom": 6.0, "centre_eV": -10.76, "lower_mark_eV": -10.9, "upper_mark_eV": -10.4}, "Cu 3d": {"electrons_per_atom": 9.2, "centre_eV": -3.21, "lower_mark_eV": -5.4, "upper_mark_eV": -1.2}, "H 1s": {"electrons_per_atom": 0.3, "centre_eV": -7.0, "lower_mark_eV": -7.9, "upper_mark_eV": -4.2}, "Se 4p": {"electrons_per_atom": 1.4, "centre_eV": -5.74, "lower_mark_eV": -6.9, "upper_mark_eV": -3.0}, "O 2p": {"electrons_per_atom": 5.0, "centre_eV": -2.98, "lower_mark_eV": -6.9, "upper_mark_eV": -0.8}}, "shares_within_0.3_eV_of_the_valence_band_top_percent": {"O 2p": 68, "Cu 3d": 30, "the rest": 2}, "shares_within_0.3_eV_of_the_conduction_band_bottom_percent": {"Cu 3d": 71, "O 2p": 22, "Se 4p": 1, "the rest": 6}, "shares_of_the_highest_filled_state_percent": {"O 2p": 65, "Cu 3d": 33, "the rest": 2}, "shares_of_the_lowest_empty_state_percent": {"Cu 3d": 72, "O 2p": 19, "Se 4p": 1, "the rest": 8}, "other_spins_edge_below_the_valence_band_top_eV": 0.16, "other_spins_edge_above_the_conduction_band_bottom_eV": 1.49, "top_and_bottom_have_opposite_spins": false}, "ground_state": {"method": "r²SCAN+U", "program": "our DFT code", "energy_above_hull_meV_per_atom": 0, "magnetic_order": "ferromagnetic", "kind_of_order_is_decided_in_this_method": false}, "notes_on_the_results": {"notes": ["The highest energy at which K 3p holds most of the states is −10.69 eV, and the next band begins 0.25 eV above that.", "The remaining notes are on the crystal's structure and ground state.", "The magnetic order is undecided, since the lowest states are too close to rank with confidence.", "The electrons with a U may settle in several states, and this is the lowest that a search found in this cell."]}, "run_times": {"this_property": ["Our DFT code, r²SCAN+U single point with density of states (18 atoms, 6×6×6 k-mesh, 12×12×12 k-mesh for the density of states, spin-polarised): 1.8 min on 16 vCPUs (AMD EPYC)."]}}